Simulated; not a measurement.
{"formula": "BaCa2MgNi", "space_group": "P4/mmm", "property": "electric field gradients and quadrupole couplings", "method": {"name": "r²SCAN", "program": "our DFT code", "known_error": "These runs use our DFT code's usual PAW data, as the ground state did."}, "notes": ["The gradients are for atoms at rest. Vzz is the tensor's principal value of largest size. A coupling is the size of eQVzz/h, for the isotope's tabulated quadrupole moment Q (Stone, IAEA, INDC(NDS)-0833, 2021).", "The gradients are those of the magnetic state, whose order, uneven filling of the orbitals or slight distortion can give a site a gradient or an asymmetry that the structure's symmetry forbids. Where it makes a site's atoms differ, the largest is given. An NQR line leaves out the hyperfine field of that order, which would split it.", "The remaining notes are on the crystal's structure and ground state.", "r²SCAN can give a metal moments that are too large, or that the real one lacks, and can choose the wrong order."], "caution": "Some of these results are doubtful; see the notes after them.", "structure": {"cell": {"a": 5.526, "c": 5.343}, "sites": [["Ba", "1a", 0, 0, 0], ["Ca", "2e", 0, 0.5, 0.5], ["Mg", "1c", 0.5, 0.5, 0], ["Ni", "1d", 0.5, 0.5, 0.5]], "relaxed_in": "r²SCAN", "starting_structure": "a calculated one from the Alexandria database"}, "values": {"sites": {"Ba": {"Vzz_1e21_V_per_m2": 1.28, "asymmetry": 0.0, "isotope": "137Ba", "quadrupole_coupling_size_MHz": 7.31, "highest_NQR_line_MHz": 3.66}, "Ca": {"Vzz_1e21_V_per_m2": -4.15, "asymmetry": 0.01, "isotope": "43Ca", "quadrupole_coupling_size_MHz": 4.09, "highest_NQR_line_MHz": 0.877}, "Mg": {"Vzz_1e21_V_per_m2": -2.82, "asymmetry": 0.0, "Vzz_axis": "along c (towards a neighbouring Ni)", "isotope": "25Mg", "quadrupole_coupling_size_MHz": 13.6, "highest_NQR_line_MHz": 4.07}, "Ni": {"Vzz_1e21_V_per_m2": -4.54, "asymmetry": 0.0, "isotope": "61Ni", "quadrupole_coupling_size_MHz": 17.8, "highest_NQR_line_MHz": 8.9}}}, "ground_state": {"method": "r²SCAN", "program": "our DFT code", "energy_above_hull_meV_per_atom": null, "magnetic_order": "ferromagnetic"}, "notes_on_the_results": {"notes": ["The gradient at Ni is less sure than the known error says. In our repeats of gradients over 0.3 × 10²¹ V/m² that passed our other checks, our DFT code's and VASP's sizes differed by over a quarter at 17 of 48 sites of Ni, against 4% of the sites of most other elements.", "At Ba, Ca and Ni, a coarser mesh of k-points may change the gradient by up to a quarter, or by 0.04 × 10²¹ V/m² where it is small.", "The remaining notes are on the crystal's structure and ground state.", "We don't give the energy above the hull, which is in doubt."]}, "run_times": {"this_property": ["Our DFT code, r²SCAN single point with electric field gradients (5 atoms, 2,420 k-points, spin-polarised): 3.8 min on 4 vCPUs (Intel Xeon).", "Our DFT code, r²SCAN single point with electric field gradients on a coarser k-mesh as a check (5 atoms, 1,134 k-points, spin-polarised): 79 s on 4 vCPUs (Intel Xeon).", "Together these used 21 vCPU-minutes."]}}